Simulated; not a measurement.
{"formula": "Na3LiP2O7", "space_group": "C222_1", "property": "Raman spectrum", "method": {"name": "harmonic modes at Γ, from force constants, Born charges and Raman tensors by perturbation theory in r²SCAN, with Placzek's formula for a powder's areas at 532 nm and 300 K, off resonance", "program": "The DFT code, with our own scripts for the modes, their symmetries and their areas", "known_error": "In our tests on 40 insulators, half of 110 measured Raman lines were met within 1.4%, and nine in ten within 7%; the line of largest area was the one that is measured strongest in 8 of 10 crystals (whose spectra we took from memory), and no efficiency was set against a measured one."}, "notes": ["Strongest means of largest area. Widths aren't calculated, and a narrow line may stand taller.", "Only a few kinds of bond are examined in naming a mode's motion, so it may also stretch others.", "Stability away from Γ wasn't calculated.", "The remaining notes are on the crystal's structure and ground state.", "The gap in r²SCAN is typically 20 to 30% too narrow, by our tests."], "values": {"lines_allowed_by_symmetry": 75, "strongest_line_cm-1": 1013, "strongest_line_percent_of_area": 40, "strongest_line_efficiency_1e-9_per_cm_per_sr": 38, "total_efficiency_1e-9_per_cm_per_sr": 93, "lines": [{"frequency_cm-1": 58, "symmetry": "B1", "area_percent_of_strongest": "<1", "kinetic_energy_and_motion": "Na 66%, O 25%"}, {"frequency_cm-1": 70, "symmetry": "A", "area_percent_of_strongest": 3, "kinetic_energy_and_motion": "O 52%, P 28%, Na 15%; shifts P₂O₇ groups"}, {"frequency_cm-1": 81, "symmetry": "B3", "area_percent_of_strongest": "<1", "kinetic_energy_and_motion": "O 79%, Na 18%; bends P₂O₇ groups"}, {"frequency_cm-1": 81, "symmetry": "B1", "area_percent_of_strongest": "<1", "kinetic_energy_and_motion": "O 46%, Na 30%, P 21%"}, {"frequency_cm-1": 96, "symmetry": "B2", "area_percent_of_strongest": "<1", "kinetic_energy_and_motion": "Na 72%, O 23%"}, {"frequency_cm-1": 120, "symmetry": "B1", "area_percent_of_strongest": "<1", "kinetic_energy_and_motion": "O 49%, Na 31%, P 17%; turns P₂O₇ groups"}, {"frequency_cm-1": 126, "symmetry": "A", "area_percent_of_strongest": "<1", "kinetic_energy_and_motion": "O 43%, Na 40%, P 17%"}, {"frequency_cm-1": 127, "symmetry": "B3", "area_percent_of_strongest": "<1", "kinetic_energy_and_motion": "O 59%, P 33%; shifts P₂O₇ groups"}, {"frequency_cm-1": 131, "symmetry": "B1", "area_percent_of_strongest": "<1", "kinetic_energy_and_motion": "O 68%, Na 30%"}, {"frequency_cm-1": 143, "symmetry": "B2", "area_percent_of_strongest": "<1", "kinetic_energy_and_motion": "O 60%, Na 24%, P 16%"}, {"frequency_cm-1": 144, "symmetry": "B3", "area_percent_of_strongest": "<1", "kinetic_energy_and_motion": "Na 77%, O 22%"}, {"frequency_cm-1": 148, "symmetry": "B3", "area_percent_of_strongest": "<1", "kinetic_energy_and_motion": "O 56%, Na 21%, P 19%"}, {"frequency_cm-1": 152, "symmetry": "B1", "area_percent_of_strongest": "<1", "kinetic_energy_and_motion": "O 57%, Na 38%"}, {"frequency_cm-1": 156, "symmetry": "A", "area_percent_of_strongest": 1, "kinetic_energy_and_motion": "Na 70%, O 26%"}, {"frequency_cm-1": 158, "symmetry": "B1", "area_percent_of_strongest": "<1", "kinetic_energy_and_motion": "O 48%, Na 47%"}, {"frequency_cm-1": 161, "symmetry": "B2", "area_percent_of_strongest": "<1", "kinetic_energy_and_motion": "Na 73%, O 22%"}, {"frequency_cm-1": 171, "symmetry": "B2", "area_percent_of_strongest": "<1", "kinetic_energy_and_motion": "Na 55%, O 37%"}, {"frequency_cm-1": 182, "symmetry": "B3", "area_percent_of_strongest": "<1", "kinetic_energy_and_motion": "O 73%, Na 16%; turns P₂O₇ groups"}, {"frequency_cm-1": 183, "symmetry": "A", "area_percent_of_strongest": "<1", "kinetic_energy_and_motion": "O 51%, Na 40%"}, {"frequency_cm-1": 192, "symmetry": "A", "area_percent_of_strongest": "<1", "kinetic_energy_and_motion": "Na 83%, O 16%"}, {"frequency_cm-1": 195, "symmetry": "B2", "area_percent_of_strongest": "<1", "kinetic_energy_and_motion": "O 52%, Na 46%"}, {"frequency_cm-1": 197, "symmetry": "B3", "area_percent_of_strongest": "<1", "kinetic_energy_and_motion": "Na 67%, O 28%"}, {"frequency_cm-1": 200, "symmetry": "B1", "area_percent_of_strongest": "<1", "kinetic_energy_and_motion": "Na 69%, O 26%"}, {"frequency_cm-1": 206, "symmetry": "B2", "area_percent_of_strongest": "<1", "kinetic_energy_and_motion": "Na 87%"}, {"frequency_cm-1": 208, "symmetry": "B3", "area_percent_of_strongest": "<1", "kinetic_energy_and_motion": "Na 89%"}, {"frequency_cm-1": 209, "symmetry": "A", "area_percent_of_strongest": "<1", "kinetic_energy_and_motion": "Na 76%, O 23%"}, {"frequency_cm-1": 210, "symmetry": "B1", "area_percent_of_strongest": "<1", "kinetic_energy_and_motion": "Na 78%, O 16%"}, {"frequency_cm-1": 212, "symmetry": "A", "area_percent_of_strongest": 1, "kinetic_energy_and_motion": "O 63%, Na 32%"}, {"frequency_cm-1": 221, "symmetry": "B2", "area_percent_of_strongest": "<1", "kinetic_energy_and_motion": "Na 75%, O 22%"}, {"frequency_cm-1": 235, "symmetry": "B1", "area_percent_of_strongest": "<1", "kinetic_energy_and_motion": "Na 74%, O 18%"}, {"frequency_cm-1": 243, "symmetry": "B3", "area_percent_of_strongest": "<1", "kinetic_energy_and_motion": "Na 73%, O 20%"}, {"frequency_cm-1": 251, "symmetry": "A", "area_percent_of_strongest": 1, "kinetic_energy_and_motion": "O 53%, Na 37%"}, {"frequency_cm-1": 258, "symmetry": "B2", "area_percent_of_strongest": "<1", "kinetic_energy_and_motion": "O 61%, Na 30%; bends P₂O₇ groups"}, {"frequency_cm-1": 345, "symmetry": "B3", "area_percent_of_strongest": 5, "kinetic_energy_and_motion": "O 86%; bends P₂O₇ groups"}, {"frequency_cm-1": 348, "symmetry": "B1", "area_percent_of_strongest": 3, "kinetic_energy_and_motion": "O 64%, Li 28%; bends P₂O₇ groups"}, {"frequency_cm-1": 355, "symmetry": "B3", "area_percent_of_strongest": "<1", "kinetic_energy_and_motion": "Li 59%, O 36%"}, {"frequency_cm-1": 362, "symmetry": "B1", "area_percent_of_strongest": "<1", "kinetic_energy_and_motion": "O 52%, Li 40%"}, {"frequency_cm-1": 362, "symmetry": "A", "area_percent_of_strongest": 13, "kinetic_energy_and_motion": "O 85%; bends P₂O₇ groups"}, {"frequency_cm-1": 376, "symmetry": "B2", "area_percent_of_strongest": "<1", "kinetic_energy_and_motion": "O 75%, P 15%; bends P₂O₇ groups"}, {"frequency_cm-1": 385, "symmetry": "A", "area_percent_of_strongest": 8, "kinetic_energy_and_motion": "O 86%; bends P₂O₇ groups"}, {"frequency_cm-1": 388, "symmetry": "B2", "area_percent_of_strongest": 2, "kinetic_energy_and_motion": "O 88%; bends P₂O₇ groups"}, {"frequency_cm-1": 431, "symmetry": "B2", "area_percent_of_strongest": "<1", "kinetic_energy_and_motion": "O 50%, Li 46%"}, {"frequency_cm-1": 437, "symmetry": "A", "area_percent_of_strongest": 1, "kinetic_energy_and_motion": "Li 49%, O 47%"}, {"frequency_cm-1": 442, "symmetry": "B3", "area_percent_of_strongest": "<1", "kinetic_energy_and_motion": "O 74%, Li 21%; bends P₂O₇ groups"}, {"frequency_cm-1": 447, "symmetry": "B1", "area_percent_of_strongest": "<1", "kinetic_energy_and_motion": "O 77%, Li 16%; bends P₂O₇ groups"}, {"frequency_cm-1": 470, "symmetry": "B1", "area_percent_of_strongest": 3, "kinetic_energy_and_motion": "Li 50%, O 37%"}, {"frequency_cm-1": 471, "symmetry": "B3", "area_percent_of_strongest": 2, "kinetic_energy_and_motion": "Li 54%, O 36%"}, {"frequency_cm-1": 488, "symmetry": "A", "area_percent_of_strongest": 4, "kinetic_energy_and_motion": "O 59%, Li 35%; bends P₂O₇ groups"}, {"frequency_cm-1": 490, "symmetry": "B2", "area_percent_of_strongest": 1, "kinetic_energy_and_motion": "O 55%, Li 39%"}, {"frequency_cm-1": 528, "symmetry": "B1", "area_percent_of_strongest": 3, "kinetic_energy_and_motion": "O 54%, P 23%, Li 23%; bends P₂O₇ groups"}, {"frequency_cm-1": 535, "symmetry": "B3", "area_percent_of_strongest": 2, "kinetic_energy_and_motion": "O 57%, P 22%, Li 20%; bends P₂O₇ groups"}, {"frequency_cm-1": 537, "symmetry": "B2", "area_percent_of_strongest": 3, "kinetic_energy_and_motion": "O 79%, P 19%; bends P₂O₇ groups"}, {"frequency_cm-1": 541, "symmetry": "A", "area_percent_of_strongest": 4, "kinetic_energy_and_motion": "O 78%, P 19%; bends P₂O₇ groups"}, {"frequency_cm-1": 558, "symmetry": "B1", "area_percent_of_strongest": "<1", "kinetic_energy_and_motion": "O 78%, P 21%; bends P₂O₇ groups"}, {"frequency_cm-1": 558, "symmetry": "B3", "area_percent_of_strongest": "<1", "kinetic_energy_and_motion": "O 77%, P 22%; bends P₂O₇ groups"}, {"frequency_cm-1": 567, "symmetry": "B1", "area_percent_of_strongest": "<1", "kinetic_energy_and_motion": "O 47%, Li 27%, P 26%; bends P₂O₇ groups"}, {"frequency_cm-1": 616, "symmetry": "A", "area_percent_of_strongest": 1, "kinetic_energy_and_motion": "O 75%, P 21%; bends P₂O₇ groups"}, {"frequency_cm-1": 617, "symmetry": "B2", "area_percent_of_strongest": "<1", "kinetic_energy_and_motion": "O 77%, P 20%; bends P₂O₇ groups"}, {"frequency_cm-1": 619, "symmetry": "B3", "area_percent_of_strongest": "<1", "kinetic_energy_and_motion": "O 62%, Li 22%, P 15%; bends P₂O₇ groups"}, {"frequency_cm-1": 732, "symmetry": "A", "area_percent_of_strongest": 51, "kinetic_energy_and_motion": "O 53%, P 47%; stretches P–O symmetrically"}, {"frequency_cm-1": 736, "symmetry": "B2", "area_percent_of_strongest": "<1", "kinetic_energy_and_motion": "O 52%, P 48%; stretches P–O symmetrically"}, {"frequency_cm-1": 899, "symmetry": "B1", "area_percent_of_strongest": "<1", "kinetic_energy_and_motion": "O 80%, P 20%; stretches P–O antisymmetrically"}, {"frequency_cm-1": 953, "symmetry": "B3", "area_percent_of_strongest": 1, "kinetic_energy_and_motion": "O 75%, P 24%; stretches P–O"}, {"frequency_cm-1": 984, "symmetry": "B1", "area_percent_of_strongest": "<1", "kinetic_energy_and_motion": "O 99%; stretches P–O"}, {"frequency_cm-1": 987, "symmetry": "B3", "area_percent_of_strongest": "<1", "kinetic_energy_and_motion": "O 98%; stretches P–O"}, {"frequency_cm-1": 1013, "symmetry": "A", "area_percent_of_strongest": 100, "kinetic_energy_and_motion": "O 81%, P 19%; stretches P–O symmetrically"}, {"frequency_cm-1": 1014, "symmetry": "B2", "area_percent_of_strongest": 2, "kinetic_energy_and_motion": "O 81%, P 19%; stretches P–O symmetrically"}, {"frequency_cm-1": 1098, "symmetry": "B1", "area_percent_of_strongest": 6, "kinetic_energy_and_motion": "O 56%, P 43%; stretches P–O antisymmetrically"}, {"frequency_cm-1": 1105, "symmetry": "B2", "area_percent_of_strongest": "<1", "kinetic_energy_and_motion": "O 54%, P 46%; stretches P–O antisymmetrically"}, {"frequency_cm-1": 1107, "symmetry": "B3", "area_percent_of_strongest": "<1", "kinetic_energy_and_motion": "O 56%, P 44%; stretches P–O antisymmetrically"}, {"frequency_cm-1": 1112, "symmetry": "A", "area_percent_of_strongest": 2, "kinetic_energy_and_motion": "O 54%, P 46%; stretches P–O antisymmetrically"}, {"frequency_cm-1": 1122, "symmetry": "B1", "area_percent_of_strongest": "<1", "kinetic_energy_and_motion": "O 56%, P 44%; stretches P–O antisymmetrically"}, {"frequency_cm-1": 1138, "symmetry": "A", "area_percent_of_strongest": 8, "kinetic_energy_and_motion": "O 55%, P 45%; stretches P–O antisymmetrically"}, {"frequency_cm-1": 1149, "symmetry": "B3", "area_percent_of_strongest": 1, "kinetic_energy_and_motion": "O 55%, P 45%; stretches P–O antisymmetrically"}, {"frequency_cm-1": 1155, "symmetry": "B2", "area_percent_of_strongest": 3, "kinetic_energy_and_motion": "O 56%, P 44%; stretches P–O antisymmetrically"}], "optical_modes_by_where_symmetry_allows_them": {"Raman": "18A", "Raman and infrared": "20B1 + 18B2 + 19B3"}, "mean_electronic_permittivity": 2.32}, "structure": {"cell": {"a": 5.485, "b": 9.108, "c": 12.2}, "sites": [["Na", "4a", 0.1544, 0, 0], ["Na", "8c", 0.1271, 0.3268, 0.8802], ["Li", "4b", 0, 0.0399, 0.25], ["P", "8c", 0.1419, 0.3326, 0.1481], ["O", "4b", 0, 0.4097, 0.25], ["O", "8c", 0.0429, 0.3254, 0.4442], ["O", "8c", 0.147, 0.0621, 0.6276], ["O", "8c", 0.227, 0.1821, 0.1871]], "relaxed_in": "r²SCAN", "starting_structure": "a calculated one from the Materials Project"}, "ground_state": {"method": "r²SCAN", "program": "dft", "energy_above_hull_meV_per_atom": 0, "magnetic_order": "none"}, "notes_on_the_results": {"notes": ["In the vibration at 1013 cm⁻¹, with the largest move of an atom taken as 0.1 Å, the first-order changes of length include −0.06 to +0.12 Å for P–O (1.52 to 1.63 Å long, and changing most at 1.52), −0.05 to −0.04 Å for Li–O (1.94 to 1.95 Å long) and −0.08 to −0.01 Å for Na–O (2.34 to 2.49 Å long, and changing most at 2.34).", "For the three strongest lines, the sites with at least 15% of the kinetic energy are: O4 (33%), O3 (27%), O2 (21%) and P (19%) in the A line at 1013 cm⁻¹; P (47%) and O1 (26%) in the A line at 732 cm⁻¹; O2 (59%) in the A line at 362 cm⁻¹. An element's sites are numbered in the structure's order.", "Polar modes are given at their transverse frequencies, with only the Raman area that is scattered within about 15 cm⁻¹ of those. Their longitudinal and oblique waves scatter at other frequencies, up to 1199 cm⁻¹, and are left out of the lines, the total and the shares."]}, "run_times": {"this_property": ["r²SCAN DFPT Γ-point phonons, permittivity and Born charges with their ground state (26 atoms, 30 k-points, further k-points of its own for the field's response): 64 s on 16 vCPUs (AMD EPYC).", "r²SCAN DFPT Raman tensors and χ⁽²⁾ with their ground state (26 atoms, 18 k-points, 32-point k-mesh for the density and further k-points of its own for the field's response): 42 s on 16 vCPUs (AMD EPYC).", "Together these used 28 vCPU-minutes."]}}